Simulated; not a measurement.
{"material": "amorphous Ti₆₃Al₂₄La₁₃ oxide", "nominal_atomic_percent": {"Al": 8.53, "La": 4.62, "O": 64.48, "Ti": 22.38}, "how_its_cells_were_made": "The learned potential PET-MAD-S 1.6 cooled 6 melts of about 101 atoms (starting temperature 3000 to 3600 K) at 65 to 79 K/ps, with its pressure corrected to DFT's, to 45% of their starting temperature, and then to 300 K in a few ps. VASP, in r²SCAN+rVV10 without spin, then relaxed each glass's atoms and volume at 0 K. Springs kept the hot anions from pairing. So fast a quench leaves more disorder than a real glass has, and the composition may really crystallise or unmix.", "cell": "Number 1 of 6. One cell's values scatter about the glass's.", "atoms_in_the_cell": {"Al": 9, "La": 5, "O": 67, "Ti": 23}, "structure": {"method": "A learned potential's quench, last relaxed in r²SCAN+rVV10 by our DFT code.", "cubic_cell_side_angstrom": 10.578, "positions_angstrom": {"Al": [[9.05, 3.53, 10.31], [2.88, 9.3, 5.46], [2.53, 9.91, 8.5], [10.05, 0.84, 8.55], [0.49, 9.12, 10.1], [9.67, 2.07, 5.64], [8.3, 2.74, 2.56], [5.64, 0.51, 9.36], [7.4, 0.57, 4.03]], "La": [[5.59, 8.65, 1.47], [10.17, 6.73, 1.53], [2.45, 2.08, 6.23], [2.67, 1.1, 0.61], [3.13, 4.94, 3.15]], "O": [[9.1, 1.78, 9.7], [4.49, 8.71, 6.52], [0.16, 0.74, 5.0], [8.66, 6.42, 3.85], [1.92, 3.41, 1.4], [4.21, 1.66, 2.35], [6.89, 0.0, 0.09], [4.93, 7.52, 9.49], [7.59, 7.14, 8.63], [8.6, 5.26, 0.28], [9.6, 3.84, 6.01], [6.0, 0.25, 5.42], [6.3, 6.27, 1.5], [3.55, 7.29, 1.29], [8.81, 10.26, 8.0], [6.42, 9.46, 8.54], [6.21, 4.82, 9.34], [4.96, 4.13, 1.76], [8.6, 4.13, 8.53], [8.33, 6.14, 6.45], [8.51, 9.82, 4.4], [5.96, 10.18, 3.23], [7.73, 7.96, 0.43], [8.11, 1.32, 5.7], [3.26, 5.25, 5.54], [0.79, 0.92, 2.35], [6.38, 1.33, 7.98], [1.67, 6.88, 3.08], [1.75, 3.07, 4.1], [0.19, 3.79, 9.63], [9.45, 9.98, 0.09], [5.11, 2.09, 10.31], [10.01, 8.34, 3.45], [0.98, 8.78, 1.21], [0.14, 5.96, 7.76], [2.29, 10.3, 6.86], [2.91, 6.39, 8.13], [7.44, 2.66, 0.89], [9.72, 2.84, 1.34], [3.98, 8.42, 4.01], [3.53, 9.82, 1.62], [5.42, 5.34, 4.2], [6.73, 3.9, 6.28], [4.42, 2.88, 4.94], [6.65, 7.77, 3.77], [2.76, 2.82, 9.47], [10.52, 1.98, 7.31], [8.59, 0.78, 2.53], [9.86, 8.08, 9.24], [3.93, 0.01, 9.29], [2.02, 7.73, 5.93], [5.63, 6.08, 7.01], [7.9, 4.37, 3.13], [1.59, 4.07, 7.21], [0.08, 4.78, 2.83], [1.44, 6.05, 0.11], [3.64, 5.03, 10.14], [4.34, 3.57, 7.5], [2.1, 8.48, 9.43], [6.63, 2.09, 3.32], [7.02, 8.61, 6.19], [0.98, 0.11, 9.28], [1.59, 9.35, 4.0], [3.51, 0.34, 4.77], [9.58, 2.76, 3.9], [0.46, 5.81, 5.15], [9.88, 8.14, 6.07]], "Ti": [[8.07, 8.99, 9.53], [8.48, 0.87, 0.65], [9.43, 7.16, 7.56], [5.01, 4.47, 5.89], [1.84, 4.25, 10.34], [0.74, 7.53, 4.6], [2.49, 8.52, 2.31], [0.61, 2.79, 2.72], [5.61, 7.83, 7.69], [4.52, 3.64, 9.26], [5.64, 2.6, 1.55], [10.41, 4.01, 7.72], [10.51, 10.33, 3.57], [7.27, 5.03, 7.52], [3.16, 6.92, 9.95], [9.59, 4.79, 4.32], [7.1, 6.12, 10.38], [2.01, 5.91, 6.71], [8.38, 8.08, 4.84], [7.21, 0.19, 6.95], [5.55, 8.99, 4.77], [4.81, 1.3, 4.06], [6.82, 5.85, 3.22]]}}, "density": {"method": "The volume that VASP's r²SCAN+rVV10 gave after the learned potential's quench.", "known_error": "It was 4% from the measured density (root mean square) in 45 oxide glasses and dense films.", "g_per_cm3": 4.36}, "thermal_conductivity": {"method": "Calculated by the harmonic theory of Allen and Feldman, in r²SCAN+rVV10 without spin, by our plane-wave PAW DFT code. That relaxed the cell's atoms again at its volume, to 0.003 eV/Å, and found its force constants by perturbation theory, at 500 eV and Γ. They were interpolated to 4×4×4 wavevectors, with the long-ranged forces of the Born charges. A mode's diffusivity sums its couplings to the others by the heat flux, and we gave that sum's delta function a Gaussian's standard deviation of 1.2 meV, which is four spacings of the lower half of the modes. The modes have Bose–Einstein statistics, and the structure is frozen at every temperature. Anharmonicity, the long free paths of sound waves, any electrons' heat and a film's interfaces are left out.", "known_error": "It usually reads low, and it failed its check on films. For about 55 bulk oxide glasses at room temperature, it gave a median 0.8 of the measured value, and 0.65 to 1.1 for eight in ten. About a quarter of those were measured as diffusivities, which we multiplied by our own heat capacities. For 19 oxide and nitride films the median was 0.8 too, but that range was 0.5 to 1.6, and it predicted the changes between one laboratory's films no better than assuming none. In–Zn and In–Ga–Zn oxides read 0.45 to 0.75, and no oxide of Hf or Zr could be checked. Other temperatures are nearly unchecked, and the cold values can be much lower still, as Si₃N₄'s was at 100 K.", "at_300_k_w_per_m_k": 1.15, "along_x_y_and_z_at_300_k_w_per_m_k": [1.12, 1.2, 1.14], "by_temperature_w_per_m_k": {"100 K": 0.476, "150 K": 0.731, "200 K": 0.921, "250 K": 1.06, "300 K": 1.15, "400 K": 1.28, "500 K": 1.34, "600 K": 1.39}}, "dielectric_response": {"method": "Perturbation theory in r²SCAN+rVV10 by our DFT code, on a shifted 2×2×2 mesh, with the ions' part from the harmonic modes at Γ. One soft mode can dominate that part in a cell.", "known_error": "These weren't themselves checked against measurements. In 356 oxide cells both constants were a median 2% above those of a method in VASP, whose static constant erred by about 25% against measured oxides. That one was 1.6 to 1.8 times too high for five of nine films with much La or Zr, and only 0.4 to 0.6 of the four highest measured constants, those of Nb₂O₅, SrTa₂O₆, LaLuO₃ and a bismuth borate.", "electronic_dielectric_constant": 4.82, "static_dielectric_constant": 27.8, "mean_born_charges_e": {"Al": 3.25, "La": 4.46, "O": -2.46, "Ti": 4.91}}, "run_times": ["r²SCAN+rVV10 relaxation, perturbation theory with a field and Allen–Feldman sums in our DFT code (104 atoms): 554 s on 16 vCPUs (AMD EPYC)."]}